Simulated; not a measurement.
{"formula": "V3Mo2Cr", "space_group": "Cmmm", "property": "plasma frequency and Fermi velocity", "method": {"name": "r²SCAN", "program": "The DFT code and BoltzTraP2 26.3.1", "known_error": "In our tests on 28 metals, its plasma frequencies missed the measured ones by 13% in the median and were mostly too high, most of all in the magnets Fe and FeSn, at 1.7 and 2.6 times the measured."}, "notes": ["BoltzTraP2 interpolated the bands from 14292 irreducible k-points. The sums over the Fermi surface are at 300 K, without spin–orbit coupling. The plasma frequency is Drude's, unscreened. All electrons are taken to have one mean free path λ, which isn't calculated. Correlations that make electrons heavier are left out.", "These are the figures of the magnetic order that is given, and can change much with that order.", "The remaining notes are on the crystal's structure and ground state.", "r²SCAN puts the magnetic metals Cr, Fe and Co too low in energy beside many of their compounds, so one that has been made can seem unstable, most of all where that element is among its competing phases.", "r²SCAN can give a metal moments that are too large, or that the real one lacks, and can choose the wrong order."], "values": {"plasma_frequency_eV": 4.59, "rms_fermi_velocity_1e5_m_per_s": 3.7, "resistivity_times_mean_free_path_1e-16_ohm_m2": 9.76, "lowest_plasma_frequency_eV": 3.82, "highest_plasma_frequency_eV": 5.05, "resistivity_times_mean_free_path_along_best_axis_1e-16_ohm_m2": 8.17, "resistivity_times_mean_free_path_along_worst_axis_1e-16_ohm_m2": 14.2}, "structure": {"cell": {"a": 4.268, "b": 12.835, "c": 6.068}, "sites": [["V", "4k", 0, 0, 0.2527], ["V", "8n", 0, 0.3323, 0.2532], ["Mo", "2b", 0.5, 0, 0], ["Mo", "2c", 0.5, 0, 0.5], ["Mo", "4i", 0, 0.1667, 0], ["Cr", "4j", 0, 0.1693, 0.5]], "relaxed_in": "r²SCAN", "starting_structure": "a calculated one from the Alexandria database"}, "ground_state": {"method": "r²SCAN", "program": "dft", "energy_above_hull_meV_per_atom": 42, "magnetic_order": "antiferromagnetic"}, "notes_on_the_results": {"notes": ["The plasma frequency is 5.05 eV along a, 4.79 along b and 3.82 along c, with a root mean square of 4.59. On their own k-mesh, these sums have 0.81 states per eV and atom at the Fermi level.", "The resistivity times λ is 8.17 × 10⁻¹⁶ Ω m² along a, 8.74 along b and 14.2 along c, with a harmonic mean of 9.76."]}, "run_times": {"this_property": ["r²SCAN single point with band energies, 89 runs (24 atoms, 288 k-points, spin-polarised): from 68 s (bands at 54 k-points) to 3.6 min (bands at 304 k-points) on 16 vCPUs (AMD EPYC), summing to 4.1 h.", "BoltzTraP2, band interpolation and Boltzmann transport, 5 runs (24 atoms, 32 bands): from 7 s (54 irreducible k-points) to 35 s (1,926 irreducible k-points) on 4 vCPUs (AMD EPYC), summing to 72 s.", "BoltzTraP2, band interpolation and Boltzmann transport, 2 runs (24 atoms, 32 bands): 1.7 min (5,128 irreducible k-points) and 14 min (14,292 irreducible k-points) on 32 vCPUs.", "Together these used 75 vCPU-hours."]}}